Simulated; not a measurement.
{"formula": "Cs3Ca2PaO6", "space_group": "C2/m", "property": "effective masses", "method": {"name": "r²SCAN without spin–orbit coupling or phonons, as the bare bands' conductivity masses, averaged over each edge's carriers at 300 K", "program": "The DFT code and BoltzTraP2 26.3.1"}, "notes": ["A carrier's mass is the harmonic mean over directions.", "The distance to the next band is the least at one k-point, among the states within 0.1 eV of the edge.", "In reality an actinide's 5f bands are much changed by spin–orbit coupling and by correlation, which are left out, so the figures for any edge that is made of them are only a rough guide.", "Coordinates of k are in the reciprocal axes of the conventional cell.", "The remaining notes are on the crystal's structure and ground state.", "Few compounds of Pa have been made, so a missing competing phase is likelier than usual.", "Where empty 5f levels set the gap, that in r²SCAN can be far narrower than a hybrid functional's, and we haven't tested it against measurement.", "With spin–orbit coupling a gap in r²SCAN is usually too narrow, so it needn't be nearer the real one than the gap without."], "caution": "Some of these results are doubtful; see the notes after them.", "structure": {"cell": {"a": 6.203, "b": 10.747, "c": 7.138, "beta": 106.73}, "sites": [["Cs", "2a", 0, 0, 0], ["Cs", "4g", 0, 0.3297, 0], ["Ca", "4h", 0, 0.1666, 0.5], ["Pa", "2d", 0, 0.5, 0.5], ["O", "4i", 0.2512, 0, 0.6694], ["O", "8j", 0.2085, 0.3475, 0.6665]], "relaxed_in": "r²SCAN", "starting_structure": "a calculated one from the Alexandria database"}, "values": {"electron_mass_mₑ": 0.64, "electron_masses_by_direction_mₑ": {"along a": 0.43, "along b": 0.48, "normal to the ab plane": 4.0}, "electron_density_of_states_mass_mₑ": 1.9, "effective_density_of_conduction_states_at_300_K_per_cm3": 6.7e+19, "conduction_bottom_at": "zone-boundary point k = (0.5, 0.5, −0.5)", "distance_to_the_next_conduction_band_eV": 0.45, "hole_mass_mₑ": 3.7, "hole_masses_by_direction_mₑ": {"along b": 2.7, "at 8° from the normal to the ab plane": 3.1, "at 8° from a": 8.0}, "hole_density_of_states_mass_mₑ": 6.0, "effective_density_of_valence_states_at_300_K_per_cm3": 3.6e+20, "valence_top_at": "zone-boundary point k = (0, 1, 0)", "distance_to_the_next_valence_band_eV": 0.01}, "ground_state": {"method": "r²SCAN", "program": "dft", "energy_above_hull_meV_per_atom": 0, "magnetic_order": "none"}, "notes_on_the_results": {"on_the_method": {"known_error": "We have no test on bands as narrow as its holes', whose masses depend strongly on the functional, and whose real carriers often hop as small polarons."}}, "run_times": {"this_property": ["r²SCAN single point with band energies, 5 runs (12 atoms, 45 k-points): from 12 s (bands at 77 k-points) to 30 s (bands at 320 k-points) on 16 vCPUs (Intel Xeon), summing to 96 s.", "r²SCAN single point with band energies (12 atoms, 45 k-points, bands at 1 k-point): 9 s on 4 vCPUs (Intel Xeon).", "BoltzTraP2, band interpolation and Boltzmann transport (12 atoms, 6 bands, 603 irreducible k-points): 6 s on 4 vCPUs (AMD EPYC).", "Together these used 27 vCPU-minutes."]}}